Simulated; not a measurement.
{"formula": "Fe5SiB2", "space_group": "I4/mcm", "property": "pair of antisites", "of": {"defect": "B and Si on each other's sites", "charge": 0}, "method": {"name": "r²SCAN supercell, relaxed in a fixed cell", "program": "dft", "known_error": "It wasn't checked against measurement; in seven tests a larger cell changed it by up to 0.34 eV, and may change it by more where the two atoms aren't neighbours or leave their sites."}, "notes": ["Those differ slightly, which adds to the error of any difference between the runs, and can by itself fail a check.", "Two nearby atoms of unlike elements, from among B, Fe and Si, were exchanged in a ferromagnetic supercell of 80 atoms that repeats every 10.2 Å, and all atoms were relaxed in the fixed cell.", "An element's sites are numbered in the order in which the structure lists them.", "The remaining notes are on the crystal's structure and ground state.", "r²SCAN can give a metal moments that are too large, or that the real one lacks, and can choose the wrong order."], "values": {"energy_to_exchange_two_nearby_atoms_eV": 1.48}, "structure": {"cell": {"a": 5.549, "c": 10.262}, "sites": [["Fe", "4c", 0, 0, 0], ["Fe", "16l", 0.1682, 0.6682, 0.1381], ["Si", "4a", 0, 0, 0.25], ["B", "8h", 0.3825, 0.8825, 0]], "relaxed_in": "r²SCAN", "starting_structure": "a calculated one from the Materials Project"}, "ground_state": {"method": "r²SCAN", "program": "dft", "energy_above_hull_meV_per_atom": 0, "magnetic_order": "ferromagnetic"}, "notes_on_the_results": {"notes": ["The cheapest pair that stays exchanged is B–Si (3.39 Å), whose exchange takes 1.48 eV.", "The mean distance to the atoms that were nearest to each site goes from 1.84 to 2.06 Å with Si on B's site (1 B) and from 2.40 to 2.32 Å with B on Si's site (10 Fe, which end at 2.25 to 2.53 Å).", "It changes the crystal's net moment by +0.14 μB.", "A learned potential (PET-OMat) gave DFT its first guesses, and found no other low minimum by pushing the atoms around this pair, leaving aside any in which it goes back. Also relaxed: Fe1–Si (2.57 Å), 0.94 eV higher; B–Fe2 (4.19 Å), 2.95 eV higher; B–Fe2 (4.22 Å), 3.01 eV higher; B–Fe2 (3.73 Å), 3.15 eV higher; B–Fe2 (3.80 Å), 3.21 eV higher. Part of that comparison is only on the relaxation's coarser k-points. B–Fe2 (2.15 Å) and B–Fe2 (2.20 Å) don't count, since on relaxing one of the two atoms goes back to its own site. Further pairs were relaxed only with that potential, which puts Fe2–Si (2.36 Å) and B–Fe1 (2.22 Å) higher, though it can misrank them."]}, "run_times": {"this_property": ["The learned potential PET-OMat, relaxations of a supercell with an antisite pair, 2 runs (80 atoms): 43 s (4 defect positions) and 46 s (6 defect positions) on 16 vCPUs (AMD EPYC).", "r²SCAN relaxation in a fixed cell, 10 runs (80 atoms, 3×3×3 k-mesh, spin-polarised): from 94 s (5 steps) to 13 min (13 steps) on 16 vCPUs (AMD EPYC), summing to 62 min.", "r²SCAN single point (80 atoms, 3×3×3 k-mesh, spin-polarised): 6.3 min on 16 vCPUs (AMD EPYC).", "r²SCAN single point (80 atoms, 3×3×3 k-mesh, spin-polarised): 65 min on 32 vCPUs (Intel Xeon).", "r²SCAN single point, 6 runs (spin-polarised): from 2.0 min (16 atoms, 960 k-points) to 7.0 min (80 atoms, 3×3×3 k-mesh) on 16 vCPUs (AMD EPYC), summing to 25 min.", "r²SCAN single point (16 atoms, 135 k-points, spin-polarised): 17 s on 4 vCPUs (AMD EPYC).", "r²SCAN single point, 3 runs (80 atoms, 192 k-points, spin-polarised): 8.8 to 9.8 min each on 32 vCPUs (AMD EPYC), summing to 28 min.", "r²SCAN single point, with its SCF unconverged (80 atoms, 3×3×3 k-mesh, spin-polarised): 52 min on 16 vCPUs (AMD EPYC).", "Together these used 89 vCPU-hours.", "Its runs, timed or not, include those on the perfect crystal."]}}